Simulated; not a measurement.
{"formula": "Sc2Ti2GeSi", "space_group": "P4mm", "property": "electric field gradients and quadrupole couplings", "method": {"name": "r²SCAN", "program": "dft", "known_error": "In our tests on 74 crystals, none a known magnet or with a U, 83 quadrupole couplings lay typically 10% from the measured ones, but small ones can be far off, and in four salts with nearly degenerate d orbitals Fe's Mössbauer splittings were mostly 1.6 to 3 times too large."}, "notes": ["The gradients are for atoms at rest. Vzz is the tensor's principal value of largest size. A coupling is the size of eQVzz/h, for the isotope's tabulated quadrupole moment Q (Stone, IAEA, INDC(NDS)-0833, 2021). A site's number counts its element's sites in the structure's order.", "The gradients are those of the magnetic state, whose order, uneven filling of the orbitals or slight distortion can give a site a gradient or an asymmetry that the structure's symmetry forbids. Where it makes a site's atoms differ, the largest is given. An NQR line leaves out the hyperfine field of that order, which would split it.", "The remaining notes are on the crystal's structure and ground state.", "r²SCAN can give a metal moments that are too large, or that the real one lacks, and can choose the wrong order."], "caution": "Some of these results are doubtful; see the notes after them.", "structure": {"cell": {"a": 3.895, "c": 7.277}, "sites": [["Sc", "1a", 0, 0, 0], ["Sc", "1b", 0.5, 0.5, 0.3059], ["Ti", "2c", 0.5, 0, 0.6576], ["Ge", "1a", 0, 0, 0.3937], ["Si", "1b", 0.5, 0.5, 0.9122]], "relaxed_in": "r²SCAN", "starting_structure": "a calculated one from the Open Quantum Materials Database"}, "values": {"sites": {"Sc1": {"Vzz_1e21_V_per_m2": -2.13, "asymmetry": 0.0, "Vzz_axis": "along c (towards a neighbouring Ge)", "isotope": "45Sc", "quadrupole_coupling_size_MHz": 11.3, "highest_NQR_line_MHz": 2.43}, "Sc2": {"Vzz_1e21_V_per_m2": -2.21, "asymmetry": 0.0, "Vzz_axis": "along c (towards a neighbouring Si)", "isotope": "45Sc", "quadrupole_coupling_size_MHz": 11.8, "highest_NQR_line_MHz": 2.52}, "Ti": {"Vzz_1e21_V_per_m2": -0.61, "asymmetry": 0.7, "isotope": "49Ti", "quadrupole_coupling_size_MHz": 3.65, "highest_NQR_line_MHz": 0.742}, "Ge": {"Vzz_1e21_V_per_m2": -0.14, "asymmetry": 0.0, "isotope": "73Ge", "quadrupole_coupling_size_MHz": 0.658, "highest_NQR_line_MHz": 0.11}, "Si": {"Vzz_1e21_V_per_m2": -0.33, "asymmetry": 0.0}}}, "ground_state": {"method": "r²SCAN", "program": "dft", "energy_above_hull_meV_per_atom": 0, "magnetic_order": "antiferromagnetic"}, "notes_on_the_results": {"notes": ["At Ti, Ge and Si, a coarser mesh of k-points may change the gradient by up to a quarter, or by 0.04 × 10²¹ V/m² where it is small."]}, "run_times": {"this_property": ["r²SCAN single point with electric field gradients, 2 runs (12 atoms, spin-polarised): 36 s (768 k-points) and 36 s (392 k-points) on 16 vCPUs (AMD EPYC)."]}}